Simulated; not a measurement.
{"formula": "Fe7C3", "space_group": "Pnma", "property": "relaxed structure and ground state", "method": {"name": "BEEF-vdW", "program": "VASP 6.6.1", "in_general": "The crystal is relaxed with density functional theory in VASP, a plane-wave PAW code, using BEEF-vdW, a nonlocal van der Waals functional that was trained on molecules, solids and surfaces, with spin. DFT starts from a learned potential's guess (PET-MAD or PET-OMat) where that lies near the starting structure, and from the starting structure too where the guess goes far. A few collinear magnetic orders are tried wherever a moment survives, and the relaxation keeps the starting symmetry unless such an order lowers it. All this is at 0 K, for perfectly ordered crystals, without zero-point energy, spin–orbit coupling or a Hubbard U. VASP gives the energies, forces and stresses, and our own optimiser moves the atoms and the cell, with the stress corrected for the finite cutoff."}, "structure": {"cell": {"a": 4.527, "b": 6.889, "c": 11.8}, "sites": [["Fe", "4c", 0.0802, 0.25, 0.1275], ["Fe", "4c", 0.2657, 0.25, 0.9139], ["Fe", "4c", 0.2808, 0.25, 0.6995], ["Fe", "8d", 0.0656, 0.0641, 0.3088], ["Fe", "8d", 0.2487, 0.5666, 0.0168], ["C", "4c", 0.4705, 0.25, 0.0628], ["C", "8d", 0.0374, 0.0259, 0.8511]], "relaxed_in": "BEEF-vdW", "starting_structure": "a calculated one from the Materials Project", "before_relaxation": {"space_group": "Pnma", "cell": {"a": 4.517, "b": 6.857, "c": 11.762}, "sites": [["Fe", "4c", 0.077, 0.25, 0.1279], ["Fe", "4c", 0.2754, 0.25, 0.9123], ["Fe", "4c", 0.3022, 0.25, 0.6994], ["Fe", "8d", 0.058, 0.0637, 0.309], ["Fe", "8d", 0.2476, 0.5663, 0.0162], ["C", "4c", 0.4674, 0.25, 0.0613], ["C", "8d", 0.0436, 0.0261, 0.8521]]}}, "values": {"volume_Å3_per_atom": 9.2, "density_g_per_cm3": 7.71, "formation_energy_eV_per_atom": 0.117, "band_gap_eV": 0.0, "magnetic_order": "ferromagnetic", "net_spin_moment_μB_per_formula_unit": 12.96, "largest_atomic_spin_moment_μB": 2.04}, "notes_on_the_results": {"notes": ["Relaxed Fe₇C₃: space group Pnma, 40 atoms in the primitive cell, 9.20 Å³ per atom, 7.71 g/cm³", "Neighbours: Fe1 has 3 C (1 at 1.92 and 2 at 1.99 Å) and 11 Fe at 2.49 to 2.76 Å. Fe2 has 3 C (1 at 1.99 and 2 at 2.00 Å) and 12 Fe at 2.50 to 2.77 Å. Fe3 has 4 C (2 at 2.02 and 2 at 2.61 Å, the nearest two 100° apart) and 11 Fe at 2.50 to 2.69 Å. Fe4 has 3 C (1 at 1.97, 1 at 2.03 and 1 at 2.04 Å) and 11 Fe at 2.49 to 2.76 Å. Fe5 has 4 C at 2.02 to 2.46 Å and 11 Fe at 2.46 to 2.77 Å. C1 has 8 Fe (6 at 1.92 to 2.03 and 2 at 2.46 Å). C2 has 8 Fe (7 at 1.97 to 2.27 and 1 at 2.61 Å).", "Formation energy: 0.117 eV per atom, from ferromagnetic bcc Fe (space group Im-3m) and graphite (space group P6_3/mmc).", "Magnetism: ferromagnetic, with a net moment of 12.96 μB per formula unit (μ₀M = 1.642 T). The moments within atomic spheres, whose radii are about 0.4 of each atom's shortest bond and so grow with it, are Fe1 1.54, Fe2 1.85, Fe3 2.01, Fe4 1.74, Fe5 2.04, C1 −0.12, C2 −0.13 μB.", "This is the lowest state found from 36 collinear starts (one more did not converge). On the structure relaxed from parallel spins, rougher runs with fewer k-points give the states these energies in meV per Fe, by the share of pairs that are opposed: parallel, 0; all of Fe5–Fe5 at 2.46 Å, none of Fe1–Fe4 at 2.49 Å, all of Fe2–Fe5 at 2.50 Å and none of Fe2–Fe3 at 2.53 Å, +65; none of Fe5–Fe5 at 2.46 Å, all of Fe1–Fe4 at 2.49 Å, none of Fe2–Fe5 at 2.50 Å and none of Fe2–Fe3 at 2.53 Å, +68. With each relaxed and with the full k-points, the best other state lies 53 meV per Fe higher. The list leaves out further states, from +83 up.", "Band gap (BEEF-vdW): none, so it is a metal. The density of states at the Fermi level, averaged over about 0.1 eV, is 0.74 per eV per atom. Its spin polarisation is 45%, in favour of the minority spin."]}, "run_times": {"this_calculation": ["The learned potential PET-OMat, first guess at the structure, which DFT may not use (40 atoms): 9 s on 4 vCPUs (AMD EPYC).", "VASP, BEEF-vdW single point, 41 runs: from 6.2 min (40 atoms, 60 k-points, light settings) to 5.5 h (40 atoms, 60 k-points, spin-polarised, light settings) on 32 vCPUs, summing to 51 h.", "The learned potential PET-OMat, finite-difference Hessian to precondition DFT's relaxation, 4 runs (40 atoms): 12 to 15 s each on 4 vCPUs, summing to 52 s.", "VASP, BEEF-vdW relaxation, 4 runs (40 atoms, 60 k-points, spin-polarised): from 1.8 h (4 steps) to 2.0 h (6 steps) on 32 vCPUs, summing to 7.3 h.", "VASP, BEEF-vdW single point, unfinished (80 atoms, 36 k-points, spin-polarised, light settings): 10 h on 32 vCPUs (AMD EPYC).", "VASP, BEEF-vdW single point, with its SCF unconverged (40 atoms, 60 k-points, spin-polarised, light settings): 5.5 h on 32 vCPUs (AMD EPYC).", "VASP, check of an input that wasn't run, unfinished: 1 s on 32 vCPUs (AMD EPYC).", "VASP, BEEF-vdW single point with band energies (40 atoms, 120 k-points, bands at 90 k-points, spin-polarised): 2.6 h on 32 vCPUs (AMD EPYC).", "Together these used 2440 vCPU-hours."]}}